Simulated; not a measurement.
{"step": "Mo((CH3)3CN)* → MoN* + CH3C(CH3)CH3*", "face": "β-Mo₂N(001)", "about": "Part of a network of reactions for the thermal atomic layer deposition of Mo2N on itself. The slab was cut from the crystal at rev-vdW-DF2's lattice (a = 4.244, c = 7.987 Å), and is 10.3 Å thick, with its lowest 67% of atoms held and Mo and N outermost. In rev-vdW-DF2 it had the lowest surface energy of 12 endings with the film's own formula, of 8 low-index faces that aren't polar, each in its smallest cell. In rev-vdW-DF2's tests of this slab with Cl, CO and an adatom, a finer k-mesh than the energies' moved an energy of adsorption by up to 0.03 eV (1.3%), a wider cell (where the site was the same) by 0.01 eV (0.4%), and more held layers by 0.01 eV (0.6%), where the percentages are of those energies' mean size. In rev-vdW-DF2 3.5% of the bulk crystal's phonon modes are imaginary, down to 125i cm⁻¹, so it may distort, though this slab didn't. By that functional's static energies this ending would take up more N wherever the film is stable, so a lone fragment here binds to a face that would probably be partly covered. Vibrations are taken on a rigid slab, so by the reduced mass the stretch of a bond to one of its N, other than H's, can be a quarter or more too low. The film is taken to be this form of the crystal, though it may grow in another, or be amorphous.", "method": "Plane-wave PAW DFT in our DFT code. rev-vdW-DF2 made the structures and vibrations, from starts that learned potentials proposed, and r²SCAN+rVV10, optB88-vdW and RPBE are single points on those structures. optB88-vdW is close kin to rev-vdW-DF2, so their agreement shows little, and RPBE has no dispersion, so it binds large fragments too weakly. A star marks what is adsorbed. Each fragment is alone in its cell on a clean face, where a film that grows is crowded and rough. Energies are electronic, with no zero-point energy unless they say so. The slab is Mo72N36, with its lowest 72 atoms held, in a cell of 1.08 nm² by 30 Å, with a dipole correction. Its k-mesh is 2×2 shifted for structures and 3×3 shifted for energies, which are extrapolated from a Gaussian smearing of 0.2 eV. Each energy had a search for lower electronic states. rev-vdW-DF2's also tested for a magnet, and the other methods have spin only where it found one. Wavenumbers are with the slab held still, so by the reduced mass the stretch of a bond to one of its atoms is too low, by up to about half where that atom is much the lighter. Reactants and products are each at their lowest found, and apart, from runs that aren't among those timed here. Atoms count as bonded within 1.22 times the sum of their covalent radii plus 0.1 Å, and hollows of different stacking aren't told apart.", "search": "The learned potential PET-MAD began 18 scans and 40 guesses with the bonds half made, and refined the lowest, which it also tried at 24 other places. Another learned potential climbed from 32 copies of the lowest tops. DFT tried 4 of the lowest paths, and a lower one may exist. Moves between sites and conformers are taken to be faster than the step. One calculator jumped between all these structures, which is the likely cause of any warning on its trajectory's energy.", "known_errors": ["Against 15 barriers of small molecules on Ru, Rh, Ir and NiAl, derived from measurements (three are those of functionals that match molecular beams, one of them RPBE), the mean absolute error was 0.41 eV (46% of the mean size) in rev-vdW-DF2, 0.50 (55%) in r²SCAN+rVV10, 0.35 (39%) in optB88-vdW and 0.16 (18%) in RPBE. On average rev-vdW-DF2 put the 7 from the gas 0.56 eV (77%) too low, the 5 splittings on the surface 0.29 eV (31%) too low and the 3 recombinations 0.28 eV (22%) too high. In rev-vdW-DF2, 29 differences between them of over 0.2 eV (0.87 on average) were 58% off, and 86% had the right sign. So rev-vdW-DF2 missed our pass mark (0.2 eV and 25%, with differences under 50% off and 85% right in sign). RPBE met it. Trends between faces are barely tested. No measured case had a halogen, a precursor or a large ligand, or was on Mo or a silicide.", "In all 26 whole reactions that were checked against tabulated enthalpies (of metal halides, carbonyls and RuO₄), all four methods put the way from the gaseous precursor to the film too far uphill, by a mean 1.6 to 1.9 eV a molecule (47% to 57% of the mean size). Their spread doesn't show this error, and how it's shared among the steps is unknown.", "A random 162 steps were searched again on PET-MAD alone, about three times as hard and from another seed. In rev-vdW-DF2 its top was over 0.1 eV lower (about 14% of a typical barrier) in 24, and that much higher in 11. Only 10 of the lower ones were converged saddles that lead to the products, and those were at most 0.5 eV lower.", "As a test of the program alone, VASP made r²SCAN+rVV10 single points on the same structures for 1099 steps of smaller fragments without spin. Its barriers differed from our DFT code's by a mean 0.004 eV (0.6% of their mean size), and by at most 0.03."], "outcome": "The top is a saddle that was converged on DFT's forces, with a negative curvature along its mode. DFT relaxations from its two sides gave the structures before and after it. Those could stop at 0.05 eV/Å, so either may be a shelf and no true minimum.", "top_above_the_reactants_eV": {"rev-vdW-DF2": 1.56, "r²SCAN+rVV10": 1.66, "optB88-vdW": 1.58, "RPBE": 1.37, "range": "0.29 eV, 19% of their mean size (0.10 eV without RPBE)"}, "reaction_energy_eV": {"rev-vdW-DF2": 0.03, "r²SCAN+rVV10": -0.06, "optB88-vdW": 0.0, "RPBE": 0.27, "range": "0.33 eV, of values near zero (0.09 eV without RPBE)", "signs": "differ, but only by RPBE's"}, "rates": {"about": "By transition-state theory, at kT/h over the highest in free energy of the top and the two sides, with no tunnelling, diffusion or count of equivalent paths. Where two fragments meet, a constant is per site, and is to be multiplied by both coverages. The adsorbate's atoms vibrate harmonically on a rigid slab, with imaginary modes and those under 50 cm⁻¹ raised to that, which understates the entropy of what is loosely bound.", "°C": [200, 300, 400], "forward": {"rev-vdW-DF2_zero_point_change_to_the_top_eV": -0.1, "rev-vdW-DF2_prefactor_over_the_top_at_300_°C_per_s": "1.2e+13", "log10_rate_constant_per_s": {"rev-vdW-DF2": [-2.6, 0.2, 2.2], "r²SCAN+rVV10": [-3.7, -0.7, 1.4], "optB88-vdW": [-2.7, 0.1, 2.1], "RPBE": [-0.5, 1.9, 3.6], "range": [3.2, 2.6, 2.2], "range_without_RPBE": [1.1, 0.9, 0.8]}}, "backward": {"rev-vdW-DF2_zero_point_change_to_the_top_eV": -0.01, "rev-vdW-DF2_prefactor_over_the_top_at_300_°C_per_s": "3.5e+13", "log10_rate_constant_per_s": {"rev-vdW-DF2": [-2.7, 0.2, 2.3], "r²SCAN+rVV10": [-4.7, -1.5, 0.8], "optB88-vdW": [-3.2, -0.2, 1.9], "RPBE": [1.9, 4.0, 5.5], "range": [6.6, 5.5, 4.7], "range_without_RPBE": [2.0, 1.7, 1.5]}}}, "in_rev-vdW-DF2": {"apart": {"Mo((CH3)3CN)*": "Mo to 4 Mo; N to 1 Mo", "MoN*": "Mo to 4 Mo; N to 2 Mo", "CH3C(CH3)CH3*": "C to 1 Mo"}, "along_the_path": {"before": {"eV_against_the_top_on_the_structures_mesh": -1.55, "parting_C6–N15_Å": 1.46, "bonded": "Mo to 4 Mo; N to 1 Mo"}, "top": {"eV_against_the_top_on_the_structures_mesh": 0.0, "parting_C6–N15_Å": 2.1, "bonded": "Mo to 4 Mo; N to 1 Mo"}, "after": {"eV_against_the_top_on_the_structures_mesh": -1.64, "parting_C6–N15_Å": 3.29, "bonded": "Mo to 4 Mo; N to 1 Mo"}}, "at_the_top": {"bonds_to_the_slab_Å": {"Mo1–Mo(s)": [2.51, 2.73, 2.79, 2.82], "N15–Mo(s)": [2.0]}, "own_bonds_Å": {"Mo1–C2": 2.47, "Mo1–C6": 2.5, "C2–C6": 1.52, "C6–C7": 1.5, "C6–C11": 1.51, "Mo1–N15": 1.81}, "bader_charge_e": -0.26, "bader_charges_e": {"Mo1": 0.6, "C2": -0.09, "C6": 0.0, "C7": 0.03, "C11": 0.05, "N15": -0.92}, "work_function_eV": {"clean": 4.15, "with_it": 3.38}, "d_band_centre_of_the_bonded_atoms_when_clean_eV": -0.3, "largest_move_of_a_slab_atom_Å": 0.16, "wavenumbers_cm-1": "318i 55 58 85 104 132 164 207 221 225 237 264 285 326 372 391 433 714 756 910 921 934 970 992 1072 1196 1235 1331 1344 1362 1366 1403 1418 1429 1442 1474 2539 2861 2880 2901 2944 2949 2990 2993 3031", "structure_Å": "Mo1 0.00 0.00 1.51; C2 -0.56 0.67 3.82; H3 0.52 0.40 3.59; H4 -0.51 0.78 4.92; H5 -0.80 1.65 3.39; C6 -1.57 -0.40 3.42; C7 -2.97 0.07 3.19; H8 -3.48 0.23 4.17; H9 -3.01 1.01 2.63; H10 -3.55 -0.69 2.65; C11 -1.47 -1.63 4.29; H12 -2.13 -2.43 3.92; H13 -0.44 -2.03 4.32; H14 -1.77 -1.37 5.32; N15 -0.97 -1.51 1.75; Mo(s) 1.62 1.27 -0.28; Mo(s) -1.42 -1.70 -0.19; Mo(s) -1.35 1.24 -0.21; Mo(s) 1.53 -1.61 -0.23"}}, "doubts": ["Some of these results are doubtful; see the notes after them."], "notes_on_the_results": {"doubts": ["Mo((CH3)3CN)* had the program's warning on its electronic state: density in vacuum."]}, "run_times": ["a search for a fragment's poses with the learned potential PET-MAD (123 atoms): 1,123 s on 16 vCPUs (AMD EPYC).", "a search for a step's saddles with the learned potential PET-MAD (123 atoms): 2,585 s on 16 vCPUs (Intel Xeon).", "rev-vdW-DF2 search for a saddle and its ends in our DFT code, with the learned potential PET-MAD choosing the steps, 2 runs (123 atoms): 2,449 to 2,934 s each on 16 vCPUs (AMD EPYC, Intel Xeon).", "rev-vdW-DF2 relaxation of a slab in our DFT code (108 atoms): 56 s on 16 vCPUs (AMD EPYC).", "rev-vdW-DF2 single point on a slab in our DFT code, with a search for lower electronic states, 3 runs (108 to 123 atoms): 44 to 733 s each on 16 vCPUs (AMD EPYC, Intel Xeon).", "r²SCAN+rVV10 single point on a slab in our DFT code, with a search for lower electronic states, 2 runs (108 to 123 atoms): 206 to 480 s each on 16 vCPUs (AMD EPYC, Intel Xeon).", "optB88-vdW single point on a slab in our DFT code, with a search for lower electronic states, 2 runs (108 to 123 atoms): 107 to 180 s each on 16 vCPUs (Intel Xeon).", "RPBE single point on a slab in our DFT code, with a search for lower electronic states, 2 runs (108 to 123 atoms): 61 to 334 s each on 16 vCPUs (AMD EPYC).", "searches for saddles and their ends with a learned potential, and not DFT (123 atoms): 45 s on one shared H100.", "rev-vdW-DF2 force constants of an adsorbate by finite differences in our DFT code, 3 runs (123 atoms): 855 to 1,165 s each on 16 vCPUs (AMD EPYC)."]}